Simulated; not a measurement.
{"formula": "Tl2CrCl4", "space_group": "I4/mmm", "property": "band gap", "method": {"name": "HSE06, without phonons or spin–orbit coupling", "program": "dft", "known_error": "In our tests on 44 magnetic insulators of 3d metals, HSE06 missed the measured gap, mostly an edge of absorption, by 0.7 eV on average, and was usually too wide."}, "notes": ["The least direct gap is taken within one spin.", "Spin–orbit coupling, which is left out, may narrow or close this gap.", "In our tests on 202 insulators with thallium, it took 0.15 eV off the gap in the median, and up to 1.0.", "HSE06 can hold up moments and open a false gap in a compound that is really a metal, as many with one d electron or a mixed valence are.", "HSE06 with spin–orbit coupling isn't set up here for magnets.", "Coordinates of k are in the reciprocal axes of the conventional cell.", "The remaining notes are on the crystal's structure and ground state.", "r²SCAN+U+rVV10 can choose the wrong magnetic order, or give one to a crystal that really has none."], "caution": "The crystal's structure or ground state is in some doubt; see the notes after the results.", "structure": {"cell": {"a": 4.963, "c": 15.475}, "sites": [["Tl", "4e", 0, 0, 0.3601], ["Cr", "2a", 0, 0, 0], ["Cl", "4c", 0, 0.5, 0], ["Cl", "4e", 0, 0, 0.1566]], "relaxed_in": "r²SCAN+U+rVV10 (U = 1 eV on Cr)", "starting_structure": "a calculated one, made by putting other elements into a structure from the Materials Project or the Crystallography Open Database and relaxing it with the learned potential PET-OMat"}, "values": {"band_gap_eV": 0.6, "gap_type": "indirect", "valence_top_at": "zone-boundary point k = (0.5, 0.5, 0)", "conduction_bottom_at": "Γ", "least_direct_gap_eV": 1.71, "least_direct_gap_at": "zone-boundary point k = (0.5, 0.5, 0.5)", "band_gap_with_spin_orbit_eV": null, "sizes_of_the_largest_moments_within_atomic_spheres_μB": {"Cr": 3.47}}, "ground_state": {"method": "r²SCAN+U+rVV10", "program": "dft", "energy_above_hull_meV_per_atom": 23, "band_gap_eV": 0.0, "band_gap_with_spin_orbit_eV": 0.0, "magnetic_order": "ferromagnetic", "kind_of_order_is_decided_in_this_method": false}, "notes_on_the_results": {"notes": ["Both edges belong to the majority spin.", "The structure was relaxed as a metal's, since r²SCAN+U+rVV10 leaves it no gap.", "The remaining notes are on the crystal's structure and ground state.", "The magnetic order is undecided, since the lowest states are too close to rank with confidence.", "The Cr ions lie on a symmetry axis and, by a rough count from the net moment, may have their d level partly filled, and no run started from a Jahn–Teller distortion that alternates from ion to ion. So r²SCAN+U+rVV10 could have missed a gap that needs such a distortion, or an order of the orbitals or charges.", "The crystal comes out as a metal with its U, which suits insulators: a U favours moments, and an order of charges or orbitals that would open a gap can be missed."]}, "run_times": {"this_property": ["HSE06 single point with band energies, 3 runs (7 atoms, 72 k-points, spin-polarised): from 35 s to 44 s (both of those: bands at 5 k-points) on 16 vCPUs (Intel Xeon), summing to 1.9 min.", "PBEsol+U single point, 2 runs (7 atoms, 16 k-points, spin-polarised): 5 to 6 s each on 4 vCPUs (Intel Xeon).", "PBEsol+U search for the lowest filling of the orbitals (7 atoms, 16 k-points, spin-polarised, light settings): 10 s on 4 vCPUs (Intel Xeon).", "Together these used 32 vCPU-minutes."]}}